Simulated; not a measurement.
{"title": "the dangling bond of (*Ge)₃Ge• taking F from FNO, on Ge(111), with one H on each top Ge atom", "sort": "a dangling bond's halogenation", "process": "chemical etching, by neutral molecules or atoms in a vacuum, with no ions, light or solvent", "equation": "(*Ge)₃Ge• + FNO(g) → (*Ge)₃GeF + NO(g)", "notation": "A star marks an atom that is bound to the rest of the solid, a dot a dangling bond, and (g) one molecule or atom in the gas.", "surface": "Ge(111), with one H on each top Ge atom. On the reacting Ge atom, H was taken off, which leaves a dangling bond.", "molecules": ["FNO, nitrosyl fluoride"], "series": [{"series": "A dangling bond takes a halogen from a molecule (the surface: Ge(111), with one H on each top Ge atom; the site: 1; the atom's end groups: none; the atom's bonds to the solid: 3)", "what_changes": "the etchant", "here": "FNO"}, {"series": "A dangling bond takes a halogen from a molecule (the etchant: FNO; the atom's end groups: none; the atom's bonds to the solid: 3)", "what_changes": "the surface and its site", "here": "Ge(111), with one H on each top Ge atom; site 1; (*Ge)₃Ge"}], "method": {"slab": "The slab was cut from the bulk crystal, with 3 bilayers and an H-capped back. The lowest bilayer and its H are held. For this record DFT relaxed all but the 27 held atoms of the slab's 71 (Ge₅₄H₁₇), in a periodic cell of 12.00 by 12.00 Å at 120° (1.25 nm²) that is 27.5 Å high. The cell's sides and the held atoms' places were set beforehand, with our DFT code, another plane-wave PAW code.", "dft": "Plane-wave PAW DFT in VASP 6.6.1, with a cutoff of 500 eV, a 2×2 mesh of k-points shifted from Γ by 0.5 and 0.5 of a step, Gaussian smearing of 0.01 eV and a dipole correction. Each gas is one molecule in a box, at the same cutoff. The PAW datasets are VASP's F_GW_new, Ge_GW, Ge_d, H_GW, N_GW_new and O_GW_new, whose projectors are applied in real space on slabs. Of an element's two, the one with the d shell as valence is for its atoms in the bonds that the search named, those that leave, those bound to N, O or F before the step, and a gas's. Structures were converged on r²SCAN+rVV10's own forces, to 0.045 eV/Å unless a doubt says otherwise, by our optimiser, in which a learned potential only chooses the next point. Each energy is then a single point from a fresh start, with its total moment held at a whole number. Where a closed shell on a slab had orbitals that polarise easily, or a narrow gap, a start with opposed moments was tried too, and a triplet if that won, if the gap was narrow or, in r²SCAN+rVV10, if one atom had filled and empty levels close together. A molecule with a small gap was tried at other total moments. Other methods began from r²SCAN+rVV10's moments, and on a slab kept an open shell's total. The lowest state is given, and that search can miss a lower one. The values in HSE06-D3(BJ), rev-vdW-DF2 and RPBE are such single points on r²SCAN+rVV10's structures, and not those methods' own minima or saddles. RPBE has no dispersion term, so can put a state that dispersion binds, as it does a large adsorbed molecule, far too high. Short launches in RPBE start each run, seed its spins, and print the charges of r²SCAN+rVV10's orbitals, which they then hold still. Their energies and forces, of which VASP can warn, aren't used. HSE06's exact exchange is on VASP's coarser grid (PRECFOCK = Fast), which by an estimate puts about 1% of such cases off by 0.02 to 0.05 eV, or over 10% of a small value.", "search": "Paths were searched with the potential PET-MAD (PET-MAD-S 1.6, learned from r²SCAN without spin), with D3(BJ) added. From 1 choice of reacting atoms it relaxed 155 poses with the bonds half made, tried to climb from 31 of them to saddles, and drove the bonds from 10 other starts, and found 18 paths, repeats included. One of the lowest paths was then tried in DFT. A lower path, or another reaction altogether, may exist. Any barrier between the gas and the path's start wasn't searched for in DFT. Beside those counts, a second search from 40 new starts, with another learned potential, offered DFT no further path. The lowest product was also sought by a second search, from new starts.", "clusters": "A value “on a cluster” is the slab's in HSE06-D3(BJ), plus the named method's less HSE06-D3(BJ)'s on H9FGe4NO, which is cut from each structure around the reacting atoms, with H on its 9 cut bonds. A gas is its own cluster. Those runs are PySCF's, all-electron and scalar-relativistic (X2C), with density fitting and no counterpoise correction. The functionals are in x2c-TZVPPall with added diffuse functions, and the VV10 and rVV10 terms are evaluated on densities that were converged without them. Whatever the cluster leaves out, such as most of a molecule's binding by dispersion, stays the hybrid's. As a test of the cut, the change from r²SCAN+rVV10 to HSE06-D3(BJ) in the reaction energy differs by 0.02 eV between cluster and slab, or 1% of that value. In six steps of deposition, ωB97M-V's values on a cluster lay a mean 0.07 eV (6%) from its values on the whole slab in our DFT code, mostly binding more, and 0.19 eV (25%) for one adsorption.", "zero_point_terms": "They are harmonic, from the vibrations of 7 atoms at and around the reacting bonds, with all the others held. DFT's are from central differences of 0.03 Å, which soften the turning of an X–H, so that a free H₂'s or HF's reads up to about 200i cm⁻¹. "}, "known_errors": ["For five abstractions of H from silanes and germane by H or Br atoms in the gas, whose measured activation energies are 0.03 to 0.22 eV, r²SCAN+rVV10 and HSE06-D3(BJ) gave no barrier, and CCSD(T) on r²SCAN+rVV10's paths was 67% too low, so all missed our mark. These checks, and any counts of repeated searches, are from calculations in our DFT code, another code. The quickest 26 of 28 steps that were searched afresh in both codes had the same sort of outcome, though in one a search found only a part of the path. Their r²SCAN+rVV10 barriers and other energies differed by a mean 0.018 eV (under 2%), and by at most 0.05 eV but for two reaction energies (0.13 and 0.28 eV), whose searches probably found different products. The other 2 weren't compared.", "In a random 44 steps with a whole barrier, a harder search from another seed moved that by a mean 0.04 eV (3%), and lowered no highest saddle by over 0.05 eV, but in two it found only a barrier 0.3 or 0.5 eV (5 or 48%) higher. Of eight with a partial or stray path, it lowered one by 1.05 eV (75% of those barriers' mean). Of 11 with no barrier, it gave a saddle in one. ", "Energies are electronic ones, extrapolated to no smearing, with no zero-point, thermal or entropy terms and no spin–orbit coupling. They hold for this slab and coverage, and the slab's size wasn't varied for this case."], "doubts": ["Semilocal DFT spreads an unpaired electron too widely, which usually lowers a radical's barriers, and can remove them.", "Some of these results are doubtful; see the notes after them."], "reacting_bonds": {"mechanism_searched": "The reacting Ge atom takes F from the molecule, whose rest leaves as a radical.", "site_and_mechanism": "directly", "bonds_to_form": ["Ge46–F72"], "bonds_to_break": ["F72–N73"]}, "outcome": "No barrier was found along this path. DFT followed it downhill to the reacted state. It starts 0.05 eV above the reactants apart, with the gas's nearest atom 3.4 Å from one of the surface's. The gas can also stay whole, as the adsorbed complex, and the barrier from that is unknown. The step's largest rise is from the path's end to the products apart.", "values": [{"quantity": "barrier from the path's start to its end", "definition": "No saddle was found, in r²SCAN+rVV10. The other methods didn't test that.", "eV": {"r²SCAN+rVV10": 0.0}}, {"quantity": "largest rise", "definition": "Each method's own largest rise from one state to a later one, between the reactants and the products, among the states that it calculated. In r²SCAN+rVV10 it's from the path's end to the products apart.", "eV": {"r²SCAN+rVV10": 0.12, "HSE06-D3(BJ)": 0.08, "rev-vdW-DF2": 0.12, "RPBE": 0.0, "ωB97M-V on a cluster": 0.09}, "agreement": "The slab's 3 methods with dispersion span 0.04 eV, or 33% of r²SCAN+rVV10's value.", "zero_point_term_to_add_eV": {"r²SCAN+rVV10": -0.02}}, {"quantity": "adsorption energy", "definition": "The energy of the adsorbed complex less that of the reactants apart. It's negative where the gas binds, before it reacts. Only places near the reacting sites were searched.", "eV": {"r²SCAN+rVV10": -0.16, "HSE06-D3(BJ)": -0.1, "rev-vdW-DF2": -0.17, "RPBE": 0.07, "ωB97M-V on a cluster": -0.1}, "agreement": "The slab's 3 methods with dispersion agree on the sign, and span 0.07 eV, or 44% of r²SCAN+rVV10's value. RPBE, without dispersion, has the opposite sign to r²SCAN+rVV10.", "zero_point_term_to_add_eV": {"r²SCAN+rVV10": 0.0}}, {"quantity": "reaction energy", "definition": "The energy of the products apart less that of the reactants apart. It's negative where the step releases energy. The surface after was relaxed from this path's end, and may not be in its lowest form.", "eV": {"r²SCAN+rVV10": -1.96, "HSE06-D3(BJ)": -2.1, "rev-vdW-DF2": -1.66, "RPBE": -1.61, "ωB97M-V on a cluster": -2.24}, "agreement": "The slab's 3 methods with dispersion agree on the sign, and span 0.44 eV, or 22% of r²SCAN+rVV10's value. RPBE, without dispersion, has the same sign as r²SCAN+rVV10.", "zero_point_term_to_add_eV": {"r²SCAN+rVV10": -0.02}}, {"quantity": "reaction energy before anything leaves", "definition": "The energy of the path's end less that of the reactants apart.", "eV": {"r²SCAN+rVV10": -2.07, "HSE06-D3(BJ)": -2.18, "rev-vdW-DF2": -1.78, "RPBE": -1.49, "ωB97M-V on a cluster": -2.32}, "agreement": "The slab's 3 methods with dispersion agree on the sign, and span 0.40 eV, or 19% of r²SCAN+rVV10's value. RPBE, without dispersion, has the same sign as r²SCAN+rVV10.", "zero_point_term_to_add_eV": {"r²SCAN+rVV10": 0.0}}, {"quantity": "desorption energy of what leaves", "definition": "The energy of the products apart less that of the path's end. It includes the surface's relaxation afterwards, and no barrier to it was searched for.", "eV": {"r²SCAN+rVV10": 0.12, "HSE06-D3(BJ)": 0.08, "rev-vdW-DF2": 0.12, "RPBE": -0.13, "ωB97M-V on a cluster": 0.09}, "agreement": "The slab's 3 methods with dispersion agree on the sign, and span 0.04 eV, or 33% of r²SCAN+rVV10's value. RPBE, without dispersion, has the opposite sign to r²SCAN+rVV10.", "zero_point_term_to_add_eV": {"r²SCAN+rVV10": -0.02}}], "notes": ["A separate search over sites and conformers found no product of this equation alone that lies more than 0.05 eV below this path's.", "HSE06-D3(BJ)'s values, and any that build on them, are less sure for the adsorbed complex, where r²SCAN+rVV10's gap is under 0.3 eV, since exact exchange on so few k-points can open a false gap."], "states": {"about": "All of these are r²SCAN+rVV10's, unless a key names another method. An atom's number is its place in the cell, and a bonded neighbour is any atom within about 1.3 times the sum of the covalent radii, which at a saddle can be a mere contact. Energies count from the surface before the step, with any arriving gas far away. Stiff vibrations are the harmonic ones above 1300 cm⁻¹, of the atoms around the reacting bonds alone. An atom's moment is that within its Voronoi cell. A slab's gap and edges are those of the whole thin slab at its k-points, surface states and underside included, so they aren't the material's own. Those points omit Γ, so they can overstate even the slab's gap, and serve only to compare states. Where a molecule has no bound empty level, its LUMO is a state of its box. The dipole is the whole cell's, and is positive where its positive end is on top. Bader's charges are left out where their basins were doubtful, and on a slab with covalent bonds between like atoms, where their signs can mislead. Hirshfeld's are on another scale, and are usually several times smaller. ", "in_order": [{"state": "the surface before the step", "is": "a minimum", "bonded_neighbours_Å": {"Ge46": "Ge39 2.44, Ge40 2.44, Ge37 2.44"}, "hirshfeld_charges_e": {"Ge46": 0.01}, "moments_muB": {"cell": 1.0, "Ge46": 0.6}, "gap_eV": {"r²SCAN+rVV10": 0.54, "HSE06-D3(BJ)": 0.88}, "band_edges_from_the_vacuum_eV": {"r²SCAN+rVV10": {"highest_filled": -4.71, "lowest_empty": -4.17}, "HSE06-D3(BJ)": {"highest_filled": -4.88, "lowest_empty": -4.0}}, "dipole_e_Å": -0.03}, {"state": "the arriving gas", "is": "a molecule of NOF", "lengths_Å": {"F72–N73": 1.54}, "stiff_vibrations_per_cm": [1976], "bonded_neighbours_Å": {"F72": "N73 1.54", "N73": "O74 1.13, F72 1.54"}, "hirshfeld_charges_e": {"F72": -0.21, "N73": 0.19}, "homo_lumo_gap_eV": {"r²SCAN+rVV10": 4.02, "HSE06-D3(BJ)": 5.59}}, {"state": "the adsorbed complex", "is": "a minimum off the path, the lowest that was found with the gas whole, which may lie at another site", "energy_eV": -0.16, "lengths_Å": {"F72–N73": 1.57, "F72–Ge46": 3.5, "F72–Ge37": 3.53}, "stiff_vibrations_per_cm": [1874], "bonded_neighbours_Å": {"Ge37": "Ge52 2.44, Ge47 2.44, Ge46 2.44, Ge28 2.47", "Ge46": "Ge37 2.44, Ge39 2.44, Ge40 2.44", "F72": "N73 1.57", "N73": "O74 1.13, F72 1.57"}, "hirshfeld_charges_e": {"Ge37": 0.0, "Ge46": 0.03, "F72": -0.19, "N73": 0.19}, "moments_muB": {"cell": 1.0, "Ge46": 0.58}, "gap_eV": {"r²SCAN+rVV10": 0.02, "HSE06-D3(BJ)": 0.59}, "dipole_e_Å": 0.05}, {"state": "the path's start", "is": "no minimum, but the point from which DFT's free relaxation began, as the potential's search placed it", "lengths_Å": {"Ge46–F72": 4.38, "F72–N73": 1.54}}, {"state": "the path's end", "is": "a minimum", "energy_eV": -2.07, "lengths_Å": {"Ge46–F72": 1.78, "F72–N73": 2.55}, "stiff_vibrations_per_cm": [1949], "bonded_neighbours_Å": {"Ge46": "F72 1.78, Ge37 2.43, Ge39 2.44, Ge40 2.45", "F72": "Ge46 1.78", "N73": "O74 1.15"}, "hirshfeld_charges_e": {"Ge46": 0.17, "F72": -0.25, "N73": 0.04}, "moments_muB": {"cell": 1.0, "N73": 0.64, "O74": 0.33}, "gap_eV": {"r²SCAN+rVV10": 1.08, "HSE06-D3(BJ)": 1.81}, "dipole_e_Å": -0.22}, {"state": "the surface after the step", "is": "a minimum", "lengths_Å": {"Ge46–F72": 1.77}, "bonded_neighbours_Å": {"Ge46": "F72 1.77, Ge39 2.44, Ge37 2.44, Ge40 2.44", "F72": "Ge46 1.77"}, "hirshfeld_charges_e": {"Ge46": 0.17, "F72": -0.26}, "gap_eV": {"r²SCAN+rVV10": 1.48, "HSE06-D3(BJ)": 1.81}, "band_edges_from_the_vacuum_eV": {"r²SCAN+rVV10": {"highest_filled": -4.99, "lowest_empty": -3.5}, "HSE06-D3(BJ)": {"highest_filled": -5.17, "lowest_empty": -3.36}}, "dipole_e_Å": -0.22}, {"state": "the leaving gas", "is": "a molecule of NO", "stiff_vibrations_per_cm": [1986], "bonded_neighbours_Å": {"N73": "O74 1.15"}, "hirshfeld_charges_e": {"N73": 0.02}, "moments_muB": {"molecule": 1.0, "N73": 0.67, "O74": 0.33}, "homo_lumo_gap_eV": {"r²SCAN+rVV10": 0.99, "HSE06-D3(BJ)": 2.81}}]}, "structures": {"about": "Positions in Å of the reacting groups and the atoms that hold them, with the vacuum along +z. The minima and saddles are r²SCAN+rVV10's. The slab is periodic in its plane, so two bonded atoms may be printed a cell apart.", "the path's start": "Ge37 2.08 8.03 14.10; Ge39 4.01 4.69 14.10; Ge40 5.94 8.04 14.09; Ge46 4.01 6.92 15.16; F72 3.78 6.09 19.45; N73 5.13 5.52 18.98; O74 5.93 5.70 19.77", "the path's end": "Ge37 1.98 8.10 14.03; Ge39 4.00 4.58 14.05; Ge40 6.04 8.08 14.11; Ge46 3.98 6.92 14.75; F72 3.79 6.91 16.52; N73 6.06 7.11 17.67; O74 5.97 8.03 18.34"}, "notes_on_the_results": {"doubts": ["In the adsorbed complex the slab has no gap over its k-points, as where a carrier spreads through it, so its total moment is only the one that was imposed. "]}, "run_times": ["search for the step's paths with the learned potential PET-MAD and D3(BJ) (74 atoms): 2,261 s on 16 vCPUs (AMD EPYC).", "starts for a second search with the learned potential PET-MAD and D3(BJ) (74 atoms): 293 s on 8 vCPUs (AMD EPYC).", "searches for saddles and their ends with a learned potential, and not DFT (74 atoms): 64 s on one shared H100.", "search for the lowest product with the learned potential PET-MAD and D3(BJ) (74 atoms): 117 s on 16 vCPUs (AMD EPYC).", "first guesses at the step's saddles with the learned potential PET-MAD and D3(BJ) (74 atoms): 226 s on 16 vCPUs (AMD EPYC).", "relaxations with a learned potential, and not DFT (72 atoms): 4 s on one shared H100.", "checks of the proposed structures with the learned potential PET-MAD and D3(BJ) (74 atoms): 25 s on 8 vCPUs (AMD EPYC).", "single points of a molecule or a capped cluster in HSE06-D3(BJ), ωB97M-V, r²SCAN+rVV10, in a triple-zeta basis, in PySCF, 6 runs (2 to 16 atoms): 19 to 350 s each on 8 vCPUs (AMD EPYC)."]}